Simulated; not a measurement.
{"formula": "HfPt6Zn5", "space_group": "Cmmm", "property": "electric field gradients and quadrupole couplings", "method": {"name": "r²SCAN", "program": "dft", "known_error": "These runs use's own PAW data, which differ from the ground state's."}, "notes": ["The gradients are for atoms at rest. Vzz is the tensor's principal value of largest size. A coupling is the size of eQVzz/h, for the isotope's tabulated quadrupole moment Q (Stone, IAEA, INDC(NDS)-0833, 2021). A site's number counts its element's sites in the structure's order.", "Spin–orbit coupling is left out, which can move the gradients at and beside Hf and Pt. In our tests it moved some heavy elements' by next to nothing, and Bi's in Bi₂Se₃ by over half."], "caution": "Some of these results are doubtful; see the notes after them.", "structure": {"cell": {"a": 4.075, "b": 12.115, "c": 7.191}, "sites": [["Hf", "2a", 0, 0, 0], ["Pt", "4l", 0, 0.5, 0.2544], ["Pt", "8n", 0, 0.1683, 0.2564], ["Zn", "2d", 0, 0, 0.5], ["Zn", "4i", 0, 0.3269, 0], ["Zn", "4j", 0, 0.3366, 0.5]], "relaxed_in": "r²SCAN", "starting_structure": "a calculated one from the Alexandria database"}, "values": {"sites": {"Hf": {"Vzz_1e21_V_per_m2": -13.5, "asymmetry": 0.37, "isotope": "177Hf", "quadrupole_coupling_size_MHz": 1099, "highest_NQR_line_MHz": 232}, "Pt1": {"Vzz_1e21_V_per_m2": 13.4, "asymmetry": 0.06, "Vzz_axis": "along c"}, "Pt2": {"Vzz_1e21_V_per_m2": 16.5, "asymmetry": 0.1, "Vzz_axis": "at 55° to its shortest bond (to Zn)"}, "Zn1": {"Vzz_1e21_V_per_m2": -2.33, "asymmetry": 0.33, "isotope": "67Zn", "quadrupole_coupling_size_MHz": 6.87, "highest_NQR_line_MHz": 2.02}, "Zn2": {"Vzz_1e21_V_per_m2": -2.07, "asymmetry": 0.37, "isotope": "67Zn", "quadrupole_coupling_size_MHz": 6.11, "highest_NQR_line_MHz": 1.79}, "Zn3": {"Vzz_1e21_V_per_m2": -1.56, "asymmetry": 0.11, "isotope": "67Zn", "quadrupole_coupling_size_MHz": 4.62, "highest_NQR_line_MHz": 1.38}}}, "ground_state": {"method": "r²SCAN", "program": "dft", "energy_above_hull_meV_per_atom": 7, "magnetic_order": "none"}, "notes_on_the_results": {"notes": ["By Löwdin's projections in the DFT code, Pt1's d orbitals hold 9.15 electrons, and dxy + dx²−y² − (dxz + dyz)/2 − dz² is −0.04, with z along the axis of Vzz; Pt2's d orbitals hold 9.21 electrons, and dxy + dx²−y² − (dxz + dyz)/2 − dz² is −0.03, with z along the axis of Vzz. These counts move charge from anions to cations, so they compare only between sites with like neighbours, and to about 0.03 electron. A positive imbalance makes Vzz more positive, but uneven p orbitals, which aren't counted, often outweigh it.", "The gradient at Pt1 and Pt2 is what is left of large parts that cancel.", "At Hf, Zn1, Zn2 and Zn3, a coarser mesh of k-points may change the gradient by up to a quarter, or by 0.04 × 10²¹ V/m² where it is small.", "We haven't compared a gradient at Pt1 and Pt2 with measurement, so the known error doesn't cover it."]}, "run_times": {"this_property": ["r²SCAN single point with electric field gradients (12 atoms, 1,120 k-points): 2.1 min on 4 vCPUs (Intel Xeon).", "r²SCAN single point with electric field gradients on a coarser k-mesh as a check (12 atoms, 480 k-points): 77 s on 4 vCPUs (Intel Xeon).", "r²SCAN single point (12 atoms, 480 k-points): 52 s on 4 vCPUs (AMD EPYC).", "Together these used 17 vCPU-minutes."]}}